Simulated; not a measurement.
{"formula": "RbLuZnS3", "space_group": "Cmcm", "property": "refractive index and optical absorption", "method": {"name": "r²SCAN+rVV10 by independent particles, moved to HSE06's gap, without excitons, local fields, phonons or spin–orbit coupling", "program": "dft", "known_error": "In our tests on 54 crystals with direct gaps over 1.2 eV, it missed the refractive index measured below the gap by 3% on average, while Abbe numbers were about a quarter too high, and absorption near the edge was often only half the measured."}, "notes": ["The onsets share the error of HSE06's gap. In our tests on 150 semiconductors to which it gave 1 to 4 eV, HSE06 missed the measured gap by 0.3 eV on average, and was up to about 1 eV too narrow in ionic ones.", "Coordinates of k are in the reciprocal axes of the conventional cell.", "The remaining notes are on the crystal's structure and ground state.", "The gap in r²SCAN+rVV10 is typically 20 to 30% too narrow, by our tests."], "structure": {"cell": {"a": 3.905, "b": 14.523, "c": 10.3}, "sites": [["Rb", "4c", 0, 0.2591, 0.25], ["Lu", "4a", 0, 0, 0], ["Zn", "4c", 0, 0.5407, 0.25], ["S", "4c", 0, 0.9443, 0.25], ["S", "8f", 0, 0.3799, 0.5578]], "relaxed_in": "r²SCAN+rVV10", "starting_structure": "a calculated one from the Open Quantum Materials Database"}, "values": {"refractive_index_at_long_wavelengths": 2.17, "electronic_permittivity": 4.72, "refractive_index_at_589_nm": 2.25, "refractive_index_at_589_nm_by_polarisation": {"along a": 2.29, "along b": 2.17, "along c": 2.3}, "birefringence_at_long_wavelengths": 0.106, "birefringence_at_589_nm": 0.125, "abbe_number": 20, "onset_of_direct_absorption_at_1_per_μm_eV": 3.83, "onset_above_band_gap_eV": 0.14, "onset_of_direct_absorption_at_10_per_μm_eV": 4.49, "direct_absorption_at_589_nm_per_μm": 0, "efficiency_of_an_ideal_solar_cell_0.5_μm_thick_by_direct_absorption_percent": 0.2}, "ground_state": {"method": "r²SCAN+rVV10", "program": "dft", "energy_above_hull_meV_per_atom": 2, "magnetic_order": "none"}, "notes_on_the_results": {"notes": ["Every transition is moved up by 0.66 eV, which makes the least direct gap 3.79 eV, as in HSE06. The band gap in HSE06 is 3.69 eV, and without phonons nothing is absorbed between the two.", "The transition across r²SCAN+rVV10's least direct gap, at the zone-boundary point k = (0, 1, 0), is weak: its Kane energy 2|p|²/m is 0.92 eV, as a mean over polarisations (2.8 along a, 0.00 along b and 0.00 along c). The first transition at that point whose mean Kane energy is 1 eV or more lies 0.83 eV higher.", "Some polarisation reaches 1 per μm at 3.79 eV, and at 4.03 eV all of them do, a spread of 0.24 eV. By axis, it is first reached at 3.79 eV along a, 4.03 eV along b and 4.02 eV along c.", "Up to 11 eV, the mean ε₂, smoothed by 0.1 eV, has peaks of 8.2 at 5.5 eV, 7.0 at 6.2 eV, 7.0 at 7.6 eV and 7.0 at 8.3 eV."]}, "run_times": {"this_property": ["HSE06 single point with band energies (12 atoms, 24 k-points, bands at 3 k-points): 14 s on 16 vCPUs (AMD EPYC).", "r²SCAN+rVV10 single point with independent-particle optics (12 atoms, 81 k-points, 128 bands, k·p interpolation between the k-points): 2.0 min on 4 vCPUs (Intel Xeon).", "r²SCAN+rVV10 single point with independent-particle optics (12 atoms, 81 k-points, 1 k-point for the optics, 35 empty bands): 53 s on 4 vCPUs (Intel Xeon).", "Together these used 15 vCPU-minutes."]}}